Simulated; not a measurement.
{"formula": "Sr2PuS4", "space_group": "Pbam", "property": "band gap", "method": {"name": "HSE06, without phonons or spin–orbit coupling", "program": "dft", "known_error": "We have no test on such magnets, and in our tests on four magnetic dioxides of actinides HSE06 missed the measured gap by 0.3 eV on average."}, "notes": ["The least direct gap is taken within one spin.", "HSE06 with spin–orbit coupling isn't set up here for magnets.", "Spin–orbit coupling, which is left out, splits a partly filled f shell, and may change this gap markedly.", "Coordinates of k are in the reciprocal axes of the conventional cell.", "The remaining notes are on the crystal's structure and ground state.", "A partly filled 5f shell has several states in r²SCAN, and a calculation can end in one that is up to 0.1 eV per atom above the lowest, with another gap and another ranking of the magnetic orders.", "r²SCAN puts the filled 5f levels of plutonium too high and the empty ones too low, so the real gap may be much wider than r²SCAN's.", "r²SCAN+rVV10 can choose the wrong magnetic order, or give one to a crystal that really has none."], "caution": "The crystal's structure or ground state is in some doubt; see the notes after the results.", "values": {"band_gap_eV": 1.65, "gap_type": "indirect", "valence_top_at": "zone-boundary point k = (0.5, 0.5, 0)", "conduction_bottom_at": "zone-boundary point k = (0, 0, 0.5)", "least_direct_gap_eV": 1.74, "least_direct_gap_at": "zone-boundary point k = (0, 0, 0.5)", "band_gap_with_spin_orbit_eV": null}, "structure": {"cell": {"a": 7.337, "b": 11.877, "c": 4.224}, "sites": [["Sr", "4g", 0.0839, 0.317, 0], ["Pu", "2b", 0, 0, 0.5], ["S", "4g", 0.2267, 0.0492, 0], ["S", "4h", 0.1353, 0.7946, 0.5]], "relaxed_in": "r²SCAN+rVV10", "starting_structure": "a calculated one from the Alexandria database"}, "ground_state": {"method": "r²SCAN+rVV10", "program": "dft", "energy_above_hull_meV_per_atom": 12, "band_gap_eV": 0.55, "band_gap_with_spin_orbit_eV": 0.58, "magnetic_order": "ferromagnetic", "kind_of_order_is_decided_in_this_method": false}, "notes_on_the_results": {"notes": ["Both edges belong to the majority spin.", "The remaining notes are on the crystal's structure and ground state.", "The ground state's moments on plutonium are the spins alone, without the orbital moments that spin–orbit coupling brings. The real moments on plutonium, and their order, may be quite different, or they may vanish.", "The magnetic order is undecided, since the lowest states are too close to rank with confidence.", "The gap depends on the order: in r²SCAN+rVV10 and on the same k-points, another state, with opposed spins and no net moment, has a gap that is 0.14 eV wider."]}, "run_times": {"this_property": ["HSE06 single point with band energies, 2 runs (14 atoms, 30 k-points, bands at 8 k-points, spin-polarised): 5.7 to 13 min each on 16 vCPUs (Intel Xeon).", "PBEsol+U single point, 2 runs (14 atoms, 8 k-points, spin-polarised): 18 s each on 4 vCPUs (Intel Xeon).", "PBEsol+U search for the lowest filling of the orbitals (14 atoms, 8 k-points, spin-polarised, light settings): 88 s on 4 vCPUs (Intel Xeon).", "Together these used 5.0 vCPU-hours."]}}